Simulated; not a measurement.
{"formula": "MgAg2Zn2Ga2", "space_group": "C2/m", "property": "orbital make-up of the electronic states", "method": {"name": "r²SCAN, with Löwdin's projections of the states", "program": "our DFT code", "known_error": "In our tests on 61 crystals, our DFT code and VASP agreed within 0.05 eV on a centre and 1 point on a share nine times in ten, but another choice of orbitals often changes a share by 10 to 60% of itself, and typically moves a centre by 0.1 eV, or by 0.3 for an early metal's d and 0.7 for a metal's p."}, "notes": ["Our DFT code projects the states on free atoms' orbitals, made orthogonal by Löwdin's method, and our own script averages over energy, so counts and shares are approximate.", "A shell's centre is the mean energy of the middle 80% of its filled states, over all its element's atoms, and its marks are the means around their 10% and 90% points. Its count includes its share of the bonds, so a formally empty shell has one too.", "In our tests against measurement (in arXiv:1505.05245 and arXiv:2007.11150), r²SCAN put the d states of Zn and Cd 1.6 to 3.2 eV too high.", "Energies are from the Fermi level, and states are counted down to −12 eV, or −17 for Zn 3d, Ga 4s and Ga 4p. A shell may have gaps between its marks, so its centre is a mean and needn't be a level. Weight in a distant band can pull a mark far out, and the centre too.", "Densities of states are of both spins, and are converged to about 5%, except beside narrow peaks and in dips. Those at the Fermi level are averaged over about 0.1 eV, so beside a steep edge they take in its tail."], "caution": "Some of these results are doubtful; see the notes after them.", "structure": {"cell": {"a": 8.798, "b": 3.859, "c": 6.907, "beta": 93.54}, "sites": [["Mg", "2a", 0, 0, 0], ["Ag", "4i", 0.43, 0, 0.2983], ["Zn", "4i", 0.1436, 0, 0.4305], ["Ga", "4i", 0.2818, 0, 0.832]], "relaxed_in": "r²SCAN", "starting_structure": "a calculated one from the Alexandria database"}, "values": {"filled_shells": {"Ag 4d": {"electrons_per_atom": 9.8, "centre_eV": -5.57, "lower_mark_eV": -6.7, "upper_mark_eV": -4.5}, "Zn 3d": {"electrons_per_atom": 10.0, "centre_eV": -7.85, "lower_mark_eV": -8.2, "upper_mark_eV": -7.2}, "Ga 4s": {"electrons_per_atom": 1.6, "centre_eV": -6.22, "lower_mark_eV": -9.3, "upper_mark_eV": -1.6}, "Ga 4p": {"electrons_per_atom": 2.9, "centre_eV": -3.35, "lower_mark_eV": -7.5, "upper_mark_eV": -0.6}}, "states_at_the_fermi_level_per_eV_per_atom": 0.26, "mean_states_per_eV_per_atom_in_ranges_from_the_fermi_level": {"−1.5 to 0 eV": 0.3, "−0.3 to 0 eV": 0.26, "0 to 0.3 eV": 0.28, "0 to 1.5 eV": 0.28}, "shares_at_the_fermi_level_percent": {"Ga 4p": 43, "Ga 4s": 10, "Ag 4d": 6, "Zn 3d": 1, "the rest": 41}, "states_at_the_fermi_level_per_eV_per_atom_of_its_element": {"Ag 4d": 0.051, "Zn 3d": 0.005, "Ga 4s": 0.091, "Ga 4p": 0.39}}, "ground_state": {"method": "r²SCAN", "program": "our DFT code", "energy_above_hull_meV_per_atom": 71, "magnetic_order": "none"}, "notes_on_the_results": {"notes": ["Within 1.5 eV of the Fermi level the density of states, per eV and atom and averaged over about 0.1 eV, is highest (0.34) at −0.95 eV. Within 1.5 eV of the Fermi level it is lowest (0.26) at the Fermi level.", "The rest of the states lies in shells that aren't named, such as most elements' outer s, or in no orbital, as between the atoms. At the Fermi level it is so large that the named shells are a poor description. Most metals' empty p shells aren't projected on, so their neighbours' counts and shares take in part of that weight."]}, "run_times": {"this_property": ["Our DFT code, r²SCAN single point with density of states (7 atoms, 500 k-points, 3,610-point k-mesh for the density of states): 31 s on 16 vCPUs (AMD EPYC)."]}}